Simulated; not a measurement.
{"material": "Sr₀.₅Ca₀.₅SnO₃/KTa₀.₅Nb₀.₅O₃ on SrTiO₃(001)", "family": "junctions of perovskite oxides", "design": {"substrate": "SrTiO3", "face": "001", "first": "Sr0.5Ca0.5SnO3", "second": "KTa0.5Nb0.5O3"}, "junction": "Sr₀.₅Ca₀.₅SnO₃/KTa₀.₅Nb₀.₅O₃ on SrTiO₃(001)", "structure": "perovskite", "substrate": "SrTiO₃", "face": "(001)", "method": {"program": "dft", "version": "0.2.0 for most permittivities and relaxations of superlattices", "settings": "PAW at 520 eV. Each layer is relaxed in r²SCAN as a strained bulk crystal. Its band edges are those of a dielectric-dependent hybrid, which is PBE0 with its share of exact exchange set once to the inverse of the layer's electronic permittivity in r²SCAN. r²SCAN adds the shifts from a finer k-mesh and from spin–orbit coupling. The potentials at the atoms of an r²SCAN superlattice line up the two layers, whose middles are held while the interfaces relax, and the barriers are the mean of its two interfaces'."}, "check_against_measurements": {"summary": "The barrier for holes was compared with five measured junctions (Schafranek et al., 2011; Treske et al., 2015; Baniecki et al., 2017; Kim et al., 2019; Hoffmann et al., 2026), which are too few for a verdict. Two of the five are photoemission values that their authors think 0.3 and 0.4 eV too small, and two more junctions were left out since laboratories disagree. Its mean error was 0.58 eV in a value, more than the measured values' mean size of 0.34 eV, and 0.43 eV in a change between two junctions, which beats predicting no change (0.73 eV) only through one of the five. Two barriers calculated as 1.1 eV were measured as 0.16 and 0.30 eV, and one calculated as −0.54 eV as 0.15 eV. HSE06, which hadn't been chosen beforehand, did better on the same five, with 0.37 eV in a value and 0.16 eV in a change. The barrier for electrons did worse than predicting no change, with a mean error of 1.2 eV on six junctions, whose values were derived from valence offsets and gaps, or from tunnelling fits that their authors call underestimates (Kim et al., 2017 and 2019; Cho et al., 2021). Alloys and the gaps are unchecked.", "properties": {"barrier for holes": {"bar": "missed, with too few cases, an error in a change of 0.43 eV, against a bar of 0.35 and 0.73 for predicting no change, and an error in a value of 0.58 eV, against a bar of 0.17", "least_change_taken_as_resolved": "0.75 eV"}}, "failed": {"barrier for electrons": "an error in a change of 0.83 eV, against a bar of 0.13 and 0.27 for predicting no change"}}, "warnings": "An alloy is one small ordered cell, the interfaces are undoped, and the atoms don't vibrate. Whether a layer could be grown, or would relax its strain, separate or take another structure, is untested. Each bulk layer keeps a centre of inversion, so a ferroelectric is calculated unpolarised. The superlattice's free planes can polarise. In five junctions with a titanate, barring their moves in the plane changed the r²SCAN line-up by up to 0.05 eV. Relaxed in the DFT code's r²SCAN, eleven alloys' lattice constants lay from 0.1% below to 0.8% above the interpolated ones, so an alloy's strains can be out by that much. Two B cations in equal amounts are in rock-salt order, whose gap may be far from a random alloy's. The layers share an AO plane at one interface and a BO₂ plane at the other, and the barriers are the mean of the two. Those planes leave no charge even where the cations' valences differ, so any electron gas is left out.", "definitions": "The barrier for electrons is the second layer's conduction edge less the first's, and that for holes is the first's valence edge less the second's. Of the four methods, the last is the result, and the only one that the check against measurements speaks of. The substrate only sets the lattice in the plane. Strain is positive under tension, against a lattice that in an alloy is interpolated linearly between calculated ones.", "barriers_from_the_first_layer_into_the_second_eV": {"r²SCAN": {"electrons": -0.952, "holes": -0.0}, "HSE06": {"electrons": -0.866, "holes": -0.112}, "dielectric-dependent hybrid": {"electrons": -1.023, "holes": -0.511}, "that hybrid with spin–orbit coupling": {"electrons": -1.107, "holes": -0.515}}, "calculated_alignment": "straddling (type I)", "layers": [{"material": "Sr₀.₅Ca₀.₅SnO₃", "is_an_ordered_model_of_an_alloy": true, "strains_along_the_cell_vectors_in_the_plane_percent": [-2.37, -2.37], "principal_strains_in_the_plane_percent": [-2.37, -2.37], "strain_along_the_growth_percent": 2.28, "mean_bonds_A": {"Sn–O": 2.047}, "mean_B_O_B_angles_degrees": {"in the plane": 149.7, "across the plane": 155.8}, "electronic_permittivity_r2scan": 3.9, "share_of_exact_exchange": 0.256, "orbitals_of_the_edges_r2scan": {"valence": {"O 2p": 0.991}, "conduction": {"O 2s": 0.253, "O 2p": 0.2, "Sn 5s": 0.42, "Sr 5s": 0.06, "Ca 4s": 0.059}}, "gap_eV": {"r²SCAN": 3.253, "HSE06": 4.205, "dielectric-dependent hybrid": 4.995, "that hybrid with spin–orbit coupling": 4.999}, "structure_before_relaxing_A": {"symbols": ["O", "O", "O", "O", "O", "O", "O", "O", "O", "O", "O", "O", "Sn", "Sn", "Sn", "Sn", "Sr", "Ca", "Sr", "Ca"], "cell": [[5.524, 0.0, 0.0], [0.0, 5.524, 0.0], [0.0, 0.0, 8.116893]], "positions": [[1.2429, 1.5191, -0.202938], [4.0049, 1.2429, 0.202938], [1.5191, 4.2811, -0.202938], [4.2811, 4.0049, 0.202938], [0.276179, 0.0, 2.029223], [2.485821, 2.762, 2.029223], [1.2429, 1.5191, 4.261385], [4.0049, 1.2429, 3.855509], [1.5191, 4.2811, 4.261385], [4.2811, 4.0049, 3.855509], [-0.276179, 0.0, 6.08767], [3.038179, 2.762, 6.08767], [0.0, 0.0, 0.0], [2.762, 2.762, 0.0], [0.0, 0.0, 4.058447], [2.762, 2.762, 4.058447], [2.762, 0.0, 2.029223], [0.0, 2.762, 2.029223], [2.762, 0.0, 6.08767], [0.0, 2.762, 6.08767]]}, "structure_after_relaxing_A": {"symbols": ["O", "O", "O", "O", "O", "O", "O", "O", "O", "O", "O", "O", "Sn", "Sn", "Sn", "Sn", "Sr", "Ca", "Sr", "Ca"], "cell": [[5.524, 0.0, 0.0], [0.0, 5.524, 0.0], [0.0, 0.0, 8.183198]], "positions": [[1.078487, 1.681029, 7.777971], [3.851863, 1.094575, 0.235888], [1.672137, 4.429425, 7.94731], [4.445513, 3.842971, 0.405227], [0.345582, 0.229112, 2.045799], [2.300622, 2.757235, 2.045799], [1.078487, 1.681029, 4.496825], [3.851863, 1.094575, 3.855711], [1.672137, 4.429425, 4.327487], [4.445513, 3.842971, 3.686372], [5.178418, -0.229112, 6.137398], [3.223378, 2.766765, 6.137398], [0.0, 0.0, -0.0], [2.762, 2.762, -0.0], [0.0, 0.0, 4.091599], [2.762, 2.762, 4.091599], [2.805162, -0.191471, 2.045799], [-0.01867, 2.559614, 2.045799], [2.718838, 0.191471, 6.137398], [0.01867, 2.964386, 6.137398]]}}, {"material": "KTa₀.₅Nb₀.₅O₃", "is_an_ordered_model_of_an_alloy": true, "strains_along_the_cell_vectors_in_the_plane_percent": [-2.18, -2.18], "principal_strains_in_the_plane_percent": [-2.18, -2.18], "strain_along_the_growth_percent": 0.86, "mean_bonds_A": {"Ta–O": 1.972, "Nb–O": 1.974}, "mean_B_O_B_angles_degrees": {"in the plane": 179.9, "across the plane": 180.0}, "electronic_permittivity_r2scan": 5.23, "share_of_exact_exchange": 0.191, "orbitals_of_the_edges_r2scan": {"valence": {"O 2p": 0.999}, "conduction": {"Ta 5d": 0.428, "Nb 4d": 0.568}}, "gap_eV": {"r²SCAN": 2.3, "HSE06": 3.226, "dielectric-dependent hybrid": 3.461, "that hybrid with spin–orbit coupling": 3.378}, "structure_before_relaxing_A": {"symbols": ["O", "O", "O", "O", "O", "O", "O", "O", "O", "O", "O", "O", "Ta", "Nb", "Nb", "Ta", "K", "K", "K", "K"], "cell": [[5.524, 0.0, 0.0], [0.0, 5.524, 0.0], [0.0, 0.0, 8.092222]], "positions": [[1.2429, 1.5191, -0.202307], [4.0049, 1.2429, 0.202307], [1.5191, 4.2811, -0.202307], [4.2811, 4.0049, 0.202307], [0.276198, 0.0, 2.023055], [2.485802, 2.762, 2.023055], [1.2429, 1.5191, 4.248418], [4.0049, 1.2429, 3.843804], [1.5191, 4.2811, 4.248418], [4.2811, 4.0049, 3.843804], [-0.276198, 0.0, 6.069166], [3.038198, 2.762, 6.069166], [0.0, 0.0, 0.0], [2.762, 2.762, 0.0], [0.0, 0.0, 4.046111], [2.762, 2.762, 4.046111], [2.762, 0.0, 2.023055], [0.0, 2.762, 2.023055], [2.762, 0.0, 6.069166], [0.0, 2.762, 6.069166]]}, "structure_after_relaxing_A": {"symbols": ["O", "O", "O", "O", "O", "O", "O", "O", "O", "O", "O", "O", "Ta", "Nb", "Nb", "Ta", "K", "K", "K", "K"], "cell": [[5.524, 0.0, 0.0], [0.0, 5.524, 0.0], [0.000159, 0.0, 8.055068]], "positions": [[1.381514, 1.382633, 8.055112], [4.141329, 1.381298, -6.7e-05], [1.382831, 4.142702, 8.055135], [4.142646, 4.141367, -4.4e-05], [-2.8e-05, -3.6e-05, 2.007896], [2.762108, 2.761964, 2.019638], [1.379409, 1.380702, 4.027467], [4.143434, 1.379367, 4.027578], [1.380726, 4.144633, 4.02749], [4.144751, 4.143298, 4.027601], [5.524188, 3.6e-05, 6.047172], [2.762051, 2.762036, 6.03543], [0.0, -0.0, 0.0], [2.762, 2.762, 0.0], [8e-05, -0.0, 4.027534], [2.76208, 2.762, 4.027534], [2.762051, -1.1e-05, 2.01378], [2.8e-05, 2.761989, 2.013754], [2.762108, 1.1e-05, 6.041288], [0.000131, 2.762011, 6.041314]]}}], "superlattice": {"thicknesses_A": {"KTa₀.₅Nb₀.₅O₃": 22.2, "Sr₀.₅Ca₀.₅SnO₃": 26.6}, "atoms_held": [1, 3, 6, 8, 11, 14, 17, 20, 23, 26, 29, 31, 34, 36, 39, 42, 45, 48, 51, 53, 56, 59, 63, 66, 70, 73, 76, 79, 82, 85, 89, 92, 95, 98, 102, 105, 108, 111, 115, 118], "structure_before_relaxing_A": {"symbols": ["O", "O", "O", "O", "O", "O", "O", "O", "O", "O", "O", "O", "O", "O", "O", "O", "O", "O", "O", "O", "O", "O", "O", "O", "O", "O", "O", "O", "O", "O", "O", "O", "O", "Ta", "Ta", "Ta", "Nb", "Nb", "Nb", "Nb", "Nb", "Ta", "Ta", "Ta", "K", "K", "K", "K", "K", "K", "K", "K", "K", "K", "K", "O", "O", "O", "O", "O", "O", "O", "O", "O", "O", "O", "O", "O", "O", "O", "O", "O", "O", "O", "O", "O", "O", "O", "O", "O", "O", "O", "O", "O", "O", "O", "O", "O", "O", "O", "O", "O", "O", "O", "Sn", "Sn", "Sn", "Sn", "Sn", "Sn", "Sn", "Sn", "Sn", "Sn", "Sn", "Sn", "Sn", "Sr", "Sr", "Sr", "Ca", "Ca", "Ca", "Sr", "Sr", "Sr", "Sr", "Ca", "Ca", "Ca"], "cell": [[5.524, 0.0, 0.0], [0.0, 5.524, 0.0], [0.000437, 0.0, 48.74683]], "positions": [[1.381355, 1.382633, 4.4e-05], [1.381514, 1.382633, 8.055112], [1.381673, 1.382633, 16.11018], [4.141488, 1.381298, 8.055001], [4.141647, 1.381298, 16.110069], [1.382672, 4.142702, 6.7e-05], [1.382831, 4.142702, 8.055135], [1.38299, 4.142702, 16.110203], [4.142805, 4.141367, 8.055024], [4.142964, 4.141367, 16.110092], [5.523972, 5.523964, 2.007896], [0.000131, 5.523964, 10.062964], [0.00029, 5.523964, 18.118032], [2.762108, 2.761964, 2.019638], [2.762267, 2.761964, 10.074706], [2.762426, 2.761964, 18.129774], [1.379409, 1.380702, 4.027467], [1.379568, 1.380702, 12.082535], [1.379727, 1.380702, 20.137603], [4.143434, 1.379367, 4.027578], [4.143593, 1.379367, 12.082646], [4.143752, 1.379367, 20.137714], [1.380726, 4.144633, 4.02749], [1.380885, 4.144633, 12.082558], [1.381044, 4.144633, 20.137626], [4.144751, 4.143298, 4.027601], [4.14491, 4.143298, 12.082669], [4.145069, 4.143298, 20.137737], [0.000188, 3.6e-05, 6.047172], [0.000347, 3.6e-05, 14.10224], [2.762051, 2.762036, 6.03543], [2.76221, 2.762036, 14.090498], [2.762369, 2.762036, 22.145566], [-0.0, 0.0, 0.0], [0.000159, 0.0, 8.055068], [0.000318, 0.0, 16.110136], [2.762159, 2.762, 8.055068], [2.762318, 2.762, 16.110136], [8e-05, 0.0, 4.027534], [0.000239, 0.0, 12.082602], [0.000398, 0.0, 20.13767], [2.76208, 2.762, 4.027534], [2.762239, 2.762, 12.082602], [2.762398, 2.762, 20.13767], [2.762051, 5.523989, 2.01378], [2.76221, 5.523989, 10.068848], [2.762369, 5.523989, 18.123916], [2.8e-05, 2.761989, 2.013754], [0.000187, 2.761989, 10.068822], [0.000346, 2.761989, 18.12389], [2.762108, 1.1e-05, 6.041288], [2.762267, 1.1e-05, 14.096356], [0.000131, 2.762011, 6.041314], [0.00029, 2.762011, 14.096382], [0.000449, 2.762011, 22.15145], [1.078924, 1.681029, 23.79201], [1.078924, 1.681029, 31.975208], [1.078924, 1.681029, 40.158406], [3.8523, 1.094575, 24.433125], [3.8523, 1.094575, 32.616323], [3.8523, 1.094575, 40.799521], [3.851863, 1.094575, 0.235888], [1.672574, 4.429425, 23.961349], [1.672574, 4.429425, 32.144547], [1.672574, 4.429425, 40.327745], [4.44595, 3.842971, 24.602464], [4.44595, 3.842971, 32.785662], [4.44595, 3.842971, 40.96886], [4.445513, 3.842971, 0.405227], [0.346019, 0.229112, 26.243036], [0.346019, 0.229112, 34.426234], [0.346019, 0.229112, 42.609432], [2.301059, 2.757235, 26.243036], [2.301059, 2.757235, 34.426234], [2.301059, 2.757235, 42.609432], [1.078924, 1.681029, 28.694062], [1.078924, 1.681029, 36.87726], [1.078924, 1.681029, 45.060458], [3.8523, 1.094575, 28.052948], [3.8523, 1.094575, 36.236146], [3.8523, 1.094575, 44.419344], [1.672574, 4.429425, 28.524724], [1.672574, 4.429425, 36.707922], [1.672574, 4.429425, 44.89112], [4.44595, 3.842971, 27.883609], [4.44595, 3.842971, 36.066807], [4.44595, 3.842971, 44.250005], [5.178855, 5.294888, 22.151437], [5.178855, 5.294888, 30.334635], [5.178855, 5.294888, 38.517833], [5.178855, 5.294888, 46.701031], [3.223815, 2.766765, 30.334635], [3.223815, 2.766765, 38.517833], [3.223815, 2.766765, 46.701031], [0.000437, 0.0, 24.197237], [0.000437, 0.0, 32.380435], [0.000437, 0.0, 40.563633], [2.762437, 2.762, 24.197237], [2.762437, 2.762, 32.380435], [2.762437, 2.762, 40.563633], [2.762, 2.762, 0.0], [0.000437, 0.0, 28.288836], [0.000437, 0.0, 36.472034], [0.000437, 0.0, 44.655232], [2.762437, 2.762, 28.288836], [2.762437, 2.762, 36.472034], [2.762437, 2.762, 44.655232], [2.805599, 5.332529, 26.243036], [2.805599, 5.332529, 34.426234], [2.805599, 5.332529, 42.609432], [5.505767, 2.559614, 26.243036], [5.505767, 2.559614, 34.426234], [5.505767, 2.559614, 42.609432], [2.719275, 0.191471, 22.151437], [2.719275, 0.191471, 30.334635], [2.719275, 0.191471, 38.517833], [2.719275, 0.191471, 46.701031], [0.019107, 2.964386, 30.334635], [0.019107, 2.964386, 38.517833], [0.019107, 2.964386, 46.701031]]}, "structure_after_relaxing_A": {"symbols": ["O", "O", "O", "O", "O", "O", "O", "O", "O", "O", "O", "O", "O", "O", "O", "O", "O", "O", "O", "O", "O", "O", "O", "O", "O", "O", "O", "O", "O", "O", "O", "O", "O", "Ta", "Ta", "Ta", "Nb", "Nb", "Nb", "Nb", "Nb", "Ta", "Ta", "Ta", "K", "K", "K", "K", "K", "K", "K", "K", "K", "K", "K", "O", "O", "O", "O", "O", "O", "O", "O", "O", "O", "O", "O", "O", "O", "O", "O", "O", "O", "O", "O", "O", "O", "O", "O", "O", "O", "O", "O", "O", "O", "O", "O", "O", "O", "O", "O", "O", "O", "O", "Sn", "Sn", "Sn", "Sn", "Sn", "Sn", "Sn", "Sn", "Sn", "Sn", "Sn", "Sn", "Sn", "Sr", "Sr", "Sr", "Ca", "Ca", "Ca", "Sr", "Sr", "Sr", "Sr", "Ca", "Ca", "Ca"], "cell": [[5.524, 0.0, 0.0], [0.0, 5.524, 0.0], [0.000437, 0.0, 48.74683]], "positions": [[1.14952, 1.570913, -0.343691], [1.381514, 1.382633, 8.055112], [1.374698, 1.389825, 16.090432], [4.141488, 1.381298, 8.055001], [4.136877, 1.385126, 16.110543], [1.554851, 4.365302, -0.194975], [1.382831, 4.142702, 8.055135], [1.380281, 4.148521, 16.097357], [4.142805, 4.141367, 8.055024], [4.139551, 4.144933, 16.118696], [5.614411, 5.557463, 1.984232], [0.000131, 5.523964, 10.062964], [0.025574, 5.541013, 18.106823], [2.689042, 2.736307, 2.060577], [2.762267, 2.761964, 10.074706], [2.722115, 2.754244, 18.116797], [1.38873, 1.363497, 4.077854], [1.379568, 1.380702, 12.082535], [1.456849, 1.30785, 20.218492], [4.157737, 1.376036, 4.021686], [4.143593, 1.379367, 12.082646], [4.18212, 1.434433, 20.086649], [1.374022, 4.135294, 4.059248], [1.380885, 4.144633, 12.082558], [1.336197, 4.115784, 20.158833], [4.147703, 4.147694, 4.001729], [4.14491, 4.143298, 12.082669], [4.065634, 4.222373, 20.064222], [-0.010549, -0.006639, 6.049568], [0.000347, 3.6e-05, 14.10224], [2.775722, 2.763732, 6.044281], [2.76221, 2.762036, 14.090498], [2.870141, 2.795519, 22.084234], [-0.026847, 0.001334, 0.01577], [0.000159, 0.0, 8.055068], [-0.002173, 0.005383, 16.102541], [2.762159, 2.762, 8.055068], [2.755362, 2.765568, 16.099757], [0.014206, -0.004283, 4.052571], [0.000239, 0.0, 12.082602], [-0.023208, 0.020273, 20.129797], [2.765274, 2.753341, 4.011125], [2.762239, 2.762, 12.082602], [2.75448, 2.789879, 20.124598], [2.776942, 5.49484, 2.043711], [2.76221, 5.523989, 10.068848], [2.754066, 5.537119, 18.090587], [0.002952, 2.74404, 2.041864], [0.000187, 2.761989, 10.068822], [-0.009543, 2.776254, 18.102734], [2.766755, -0.003914, 6.047049], [2.762267, 1.1e-05, 14.096356], [0.002105, 2.759194, 6.04687], [0.00029, 2.762011, 14.096382], [-0.005963, 2.794317, 22.165217], [1.126597, 1.615336, 24.049922], [1.078924, 1.681029, 31.975208], [1.075942, 1.687024, 40.159151], [3.856343, 1.054207, 24.267782], [3.8523, 1.094575, 32.616323], [3.845923, 1.09442, 40.786546], [3.957628, 1.151193, 0.003925], [1.711674, 4.431815, 24.052296], [1.672574, 4.429425, 32.144547], [1.671633, 4.434163, 40.339388], [4.429163, 3.837846, 24.579194], [4.44595, 3.842971, 32.785662], [4.4437, 3.847869, 40.973462], [4.395133, 3.945029, 0.056941], [0.282236, 0.202201, 26.275583], [0.346019, 0.229112, 34.426234], [0.324549, 0.244233, 42.604122], [2.381258, 2.730513, 26.276159], [2.301059, 2.757235, 34.426234], [2.311908, 2.74195, 42.603159], [1.086977, 1.680395, 28.687667], [1.078924, 1.681029, 36.87726], [1.04527, 1.703517, 45.04674], [3.842536, 1.066513, 28.108319], [3.8523, 1.094575, 36.236146], [3.826231, 1.075356, 44.469204], [1.691892, 4.431258, 28.510357], [1.672574, 4.429425, 36.707922], [1.680299, 4.452376, 44.832001], [4.482521, 3.812381, 27.920081], [4.44595, 3.842971, 36.066807], [4.445318, 3.835462, 44.281526], [5.382913, 5.475433, 22.08659], [5.188539, 5.287409, 30.34678], [5.178855, 5.294888, 38.517833], [5.281358, 5.343909, 46.71297], [3.22626, 2.771535, 30.34933], [3.223815, 2.766765, 38.517833], [3.134, 2.80653, 46.678323], [0.024301, -0.03529, 24.229227], [0.000437, 0.0, 32.380435], [-0.003464, 0.006284, 40.558126], [2.759012, 2.73537, 24.228255], [2.762437, 2.762, 32.380435], [2.763763, 2.765033, 40.557158], [2.762899, 2.773755, -0.007272], [0.003194, -0.008104, 28.311586], [0.000437, 0.0, 36.472034], [-0.000331, 0.004197, 44.644338], [2.787078, 2.760338, 28.311456], [2.762437, 2.762, 36.472034], [2.740114, 2.75767, 44.644563], [2.811845, 5.368063, 26.241236], [2.805599, 5.332529, 34.426234], [2.803524, 5.341508, 42.606072], [5.574259, 2.56922, 26.247149], [5.505767, 2.559614, 34.426234], [5.512496, 2.578306, 42.612422], [2.740615, 0.066825, 22.172577], [2.72226, 0.187113, 30.338686], [2.719275, 0.191471, 38.517833], [2.72779, 0.132887, 46.69555], [0.022266, 2.957182, 30.328877], [0.019107, 2.964386, 38.517833], [-0.037848, 2.930888, 46.733552]]}}, "run_times": ["r²SCAN relaxation of a strained layer in the DFT code, 4 runs (20 atoms): 36 to 69 s each on 16 vCPUs (AMD EPYC, Intel Xeon).", "r²SCAN bands and permittivity of a strained layer in the DFT code (20 atoms): 127 s on 16 vCPUs (AMD EPYC).", "r²SCAN, HSE06, dielectric-dependent hybrid and spin–orbit levels of a strained layer in the DFT code, 2 runs (20 atoms): 114 to 186 s each on 16 vCPUs (AMD EPYC).", "r²SCAN bands and permittivity of a strained layer in the DFT code (20 atoms): 442 s on 16 vCPUs (AMD EPYC).", "r²SCAN relaxation of the superlattice (120 atoms): 291 s on 16 vCPUs (AMD EPYC)."]}